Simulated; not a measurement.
{"formula": "Ca2CoAuN", "space_group": "P4/mmm", "property": "orbital make-up of the electronic states", "method": {"name": "r²SCAN, with Löwdin's projections of the states", "program": "our DFT code", "known_error": "In our tests on 61 crystals, our DFT code and VASP agreed within 0.05 eV on a centre and 1 point on a share nine times in ten, but another choice of orbitals often changes a share by 10 to 60% of itself, and typically moves a centre by 0.1 eV, or by 0.3 for an early metal's d and 0.7 for a metal's p."}, "notes": ["Our DFT code projects the states on free atoms' orbitals, made orthogonal by Löwdin's method, and our own script averages over energy, so counts and shares are approximate.", "A shell's centre is the mean energy of the middle 80% of its filled states, over all its element's atoms, and its marks are the means around their 10% and 90% points. Its count includes its share of the bonds, so a formally empty shell has one too.", "What a shell has below the lowest energy that is counted, as in the 2s bands of N, O and F, is left out, so its count can be short.", "Energies are from the Fermi level, and states are counted down to −12 eV. A shell may have gaps between its marks, so its centre is a mean and needn't be a level. Weight in a distant band can pull a mark far out, and the centre too.", "Densities of states are of both spins, and are converged to about 5%, except beside narrow peaks and in dips. Those at the Fermi level are averaged over about 0.1 eV, so beside a steep edge they take in its tail.", "The rest of the states lies in shells that aren't named, such as most elements' outer s, or in no orbital, as between the atoms. Most metals' empty p shells aren't projected on, so their neighbours' counts and shares take in part of that weight.", "The empty d shell of Ca is projected on for the shares, and not for the counts.", "The d shell of Ca is wide enough to take in part of the neighbours' states, so its weight at the Fermi level can be too high.", "These states are calculated without spin–orbit coupling, which would split Au 5d.", "The remaining notes are on the crystal's structure and ground state.", "r²SCAN can give a metal moments that are too large, or that the real one lacks, and can choose the wrong order."], "values": {"filled_shells": {"Co 3d": {"electrons_per_atom": 7.7, "centre_eV": -2.37, "lower_mark_eV": -5.3, "upper_mark_eV": -1.0}, "Au 5d": {"electrons_per_atom": 9.9, "centre_eV": -4.86, "lower_mark_eV": -5.2, "upper_mark_eV": -4.4}, "N 2p": {"electrons_per_atom": 4.5, "centre_eV": -4.47, "lower_mark_eV": -6.4, "upper_mark_eV": -2.2}}, "states_at_the_fermi_level_per_eV_per_atom": 0.39, "mean_states_per_eV_per_atom_in_ranges_from_the_fermi_level": {"−1.5 to 0 eV": 0.42, "−0.3 to 0 eV": 0.39, "0 to 0.3 eV": 0.46, "0 to 1.5 eV": 0.62}, "shares_at_the_fermi_level_percent": {"Ca 3d": 40, "Co 3d": 25, "N 2p": 5, "Au 5d": 2, "the rest": 29}, "states_at_the_fermi_level_per_eV_per_atom_of_its_element": {"Ca 3d": 0.39, "Co 3d": 0.48, "Au 5d": 0.033, "N 2p": 0.089}}, "structure": {"cell": {"a": 5.029, "c": 3.548}, "sites": [["Ca", "2e", 0, 0.5, 0.5], ["Co", "1a", 0, 0, 0], ["Au", "1c", 0.5, 0.5, 0], ["N", "1b", 0, 0, 0.5]], "relaxed_in": "r²SCAN", "starting_structure": "a calculated one from the Open Quantum Materials Database"}, "ground_state": {"method": "r²SCAN", "program": "our DFT code", "energy_above_hull_meV_per_atom": 28, "magnetic_order": "antiferromagnetic"}, "notes_on_the_results": {"notes": ["Within 1.5 eV of the Fermi level the density of states, per eV and atom and averaged over about 0.1 eV, is highest (1.31) at −1.15 eV. It stays above half of that from −1.23 to −1.02 eV. Within 1.5 eV of the Fermi level it is lowest (0.12) at −1.40 eV."]}, "run_times": {"this_property": ["Our DFT code, r²SCAN single point with density of states, 2 runs (10 atoms, 245 k-points, 1,690-point k-mesh for the density of states, spin-polarised): 21 to 24 s each on 16 vCPUs (AMD EPYC).", "Of these, the runs added for the analysis of the shells (methods run: r²SCAN) used 5.6 vCPU-minutes.", "Of these, the runs added for the analysis of the Fermi level (methods run: r²SCAN) used 6.4 vCPU-minutes.", "A calculation may also rest on runs that weren't added for it."]}}